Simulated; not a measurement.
{"series": "On amorphous AlOF, M(CH₃)₃ hands one CH₃ to one Al atom, and leaves with one of the surface's halogen atoms", "what_changes": "the central atom M", "about": "These values are gathered from the members' own records, and the series may have further members that aren't given here. A pair of members is compared in the methods that have both. The methods disagree on it if two put it in opposite orders, each by more than any stated margin, and it's otherwise too close to tell if one is within that margin. Signs are counted likewise. A percentage is null where the mean size is within the margin. Agreement between methods doesn't show that they're right.", "quantities": [{"quantity": "the largest rise on the whole way from the reactants to the products, any desorption included, in eV", "methods_and_checks": ["A model of a step in thermal atomic layer etching. Materials and reagents are varied systematically, so this pair needn't be a known or workable etch. A star marks what is bound to the surface. Each gas is the one written molecule, though some would condense or form dimers, as those of Al and Ga do strongly. Plane-wave PAW DFT on slabs in the DFT code, with no zero-point terms. A learned potential proposed the structures, r²SCAN+rVV10 converged them, and any other method is a single point on those. This sort missed our check against the temperatures at which chlorosilanes begin to exchange Cl for F on fluoride powders, which tests only an order. Over 14 cases, the path's highest point over the free reagent in r²SCAN+rVV10 put 16 of 22 like pairs (73%) in the measured order, where the mark was 75% and chance gives 50%. No other reagent or sort of surface was tested. Si(CH₃)₄, which doesn't react, lay above SiCl₄ on 5 of the 5 fluorides that have both values, where the mark was 5 of 6. No single step's measured barrier was found. RPBE has no dispersion term, so can put a state that dispersion binds, as it does a large adsorbed molecule, far too high. The methods' agreement is therefore also counted without it. A search with twice the effort and another seed led DFT to a highest saddle or a product over 0.1 eV lower in 8 of 28 repeated cases (by up to 1.19 eV), and to another sort of outcome in 3. On bare oxides alone, it found a lower one in 4 of 7. "], "members": [{"member": "Al", "note": "F* + Al(CH₃)₃ → CH₃* + AlF(CH₃)₂. Al goes to a bridging F of the same Al atom. No path was found."}, {"member": "B", "note": "F* + B(CH₃)₃ → CH₃* + BF(CH₃)₂. B goes to a terminal F that isn't bonded to that Al atom. A rearrangement probably hides the desorption's cost, so it may be far too low. Its starting surface lies 0.2 eV above its lowest form. Its own record lists a doubt.", "r²SCAN+rVV10": 1.49, "HSE06-D3(BJ)": 1.49, "rev-vdW-DF2": 1.45, "RPBE": 2.18, "ωB97M-V": 1.54}, {"member": "Ga", "note": "F* + Ga(CH₃)₃ → CH₃* + GaF(CH₃)₂. Ga goes to a bridging F of the same Al atom. The barrier counts from a state in which one of the gas's ligands is also bonded to another metal atom than the reacting one, and so includes its release from there. In r²SCAN+rVV10 this path's own products lie 1.0 eV above the saddle. No path was converged up to one of its minima, so a higher saddle may lie there. Once the gas had left, the ligand moved to another atom. Its starting surface lies 0.2 eV above its lowest form. In r²SCAN+rVV10 it is the leaving molecule's desorption (with any later settling of the surface), after the exchange, from the most strongly bound state that a separate search found, into which no path was calculated. Along the path alone it's 2.04 eV. It runs up to products 0.4 eV above their lowest form. Its own record lists a doubt.", "r²SCAN+rVV10": 2.54, "HSE06-D3(BJ)": 2.36, "rev-vdW-DF2": 2.34, "RPBE": 1.62, "ωB97M-V": 2.51}, {"member": "In", "note": "F* + In(CH₃)₃ → CH₃* + InF(CH₃)₂. In goes to a terminal F that isn't bonded to that Al atom. Its starting surface lies 0.2 eV above its lowest form. In r²SCAN+rVV10 it is the leaving molecule's desorption (with any later settling of the surface), after the exchange, from the most strongly bound state that a separate search found, into which no path was calculated. Along the path alone it's 2.54 eV. It runs up to products 0.4 eV above their lowest form. No saddle was found on its path. Its own record lists a doubt.", "r²SCAN+rVV10": 2.99, "HSE06-D3(BJ)": 2.92, "rev-vdW-DF2": 2.79, "RPBE": 2.18, "ωB97M-V": 2.96}], "agreement": {"margin": 0.03, "all methods but RPBE": {"on_each_member's_sign": {"agree": 3, "disagree": 0}, "on_each_pair's_order": {"agree": 3, "disagree": 0}}, "all methods": {"on_each_member's_sign": {"agree": 3, "disagree": 0}, "on_each_pair's_order": {"agree": 1, "disagree": 1, "too_close_to_tell": 1}}, "HSE06-D3(BJ) against r²SCAN+rVV10": {"on_each_member's_sign": {"agree": 3, "disagree": 0}, "on_each_pair's_order": {"agree": 3, "disagree": 0}, "mean_difference": -0.0833, "mean_absolute_difference_as_percent_of_the_mean_size": 3.6, "mean_absolute_difference_in_changes_between_members_as_percent_of_their_mean_size": 12.0}, "rev-vdW-DF2 against r²SCAN+rVV10": {"on_each_member's_sign": {"agree": 3, "disagree": 0}, "on_each_pair's_order": {"agree": 3, "disagree": 0}, "mean_difference": -0.147, "mean_absolute_difference_as_percent_of_the_mean_size": 6.3, "mean_absolute_difference_in_changes_between_members_as_percent_of_their_mean_size": 10.7}, "ωB97M-V against r²SCAN+rVV10": {"on_each_member's_sign": {"agree": 3, "disagree": 0}, "on_each_pair's_order": {"agree": 3, "disagree": 0}, "mean_difference": -0.00333, "mean_absolute_difference_as_percent_of_the_mean_size": 1.6, "mean_absolute_difference_in_changes_between_members_as_percent_of_their_mean_size": 5.3}, "RPBE against r²SCAN+rVV10": {"on_each_member's_sign": {"agree": 3, "disagree": 0}, "on_each_pair's_order": {"agree": 1, "disagree": 1, "too_close_to_tell": 1}, "mean_difference": -0.347, "mean_absolute_difference_as_percent_of_the_mean_size": 34.5, "mean_absolute_difference_in_changes_between_members_as_percent_of_their_mean_size": 107.3}}}, {"quantity": "the adsorption energy, in eV", "methods_and_checks": ["A model of a step in thermal atomic layer etching. Materials and reagents are varied systematically, so this pair needn't be a known or workable etch. A star marks what is bound to the surface. Each gas is the one written molecule, though some would condense or form dimers, as those of Al and Ga do strongly. Plane-wave PAW DFT on slabs in the DFT code, with no zero-point terms. A learned potential proposed the structures, r²SCAN+rVV10 converged them, and any other method is a single point on those. This sort missed our check against the temperatures at which chlorosilanes begin to exchange Cl for F on fluoride powders, which tests only an order. Over 14 cases, the path's highest point over the free reagent in r²SCAN+rVV10 put 16 of 22 like pairs (73%) in the measured order, where the mark was 75% and chance gives 50%. No other reagent or sort of surface was tested. Si(CH₃)₄, which doesn't react, lay above SiCl₄ on 5 of the 5 fluorides that have both values, where the mark was 5 of 6. No single step's measured barrier was found. RPBE has no dispersion term, so can put a state that dispersion binds, as it does a large adsorbed molecule, far too high. The methods' agreement is therefore also counted without it. A search with twice the effort and another seed led DFT to a highest saddle or a product over 0.1 eV lower in 8 of 28 repeated cases (by up to 1.19 eV), and to another sort of outcome in 3. On bare oxides alone, it found a lower one in 4 of 7. "], "members": [{"member": "Al", "note": "No reliable value was found."}, {"member": "B", "note": "F* + B(CH₃)₃ → CH₃* + BF(CH₃)₂. Its starting surface lies 0.2 eV above its lowest form. Its own record lists a doubt.", "r²SCAN+rVV10": -0.5, "HSE06-D3(BJ)": -0.45, "rev-vdW-DF2": -0.3, "RPBE": 0.55, "ωB97M-V": -0.5}, {"member": "Ga", "note": "No reliable value was found."}, {"member": "In", "note": "F* + In(CH₃)₃ → CH₃* + InF(CH₃)₂. The gas is bound as an adduct, by its In to the surface's F. Its starting surface lies 0.2 eV above its lowest form. Its own record lists a doubt.", "r²SCAN+rVV10": -1.56, "HSE06-D3(BJ)": -1.53, "rev-vdW-DF2": -1.32, "RPBE": -0.36, "ωB97M-V": -1.42}], "agreement": {"margin": 0.03, "all methods but RPBE": {"on_each_member's_sign": {"agree": 2, "disagree": 0}, "on_each_pair's_order": {"agree": 1, "disagree": 0}}, "all methods": {"on_each_member's_sign": {"agree": 1, "disagree": 1}, "on_each_pair's_order": {"agree": 1, "disagree": 0}}, "HSE06-D3(BJ) against r²SCAN+rVV10": {"on_each_member's_sign": {"agree": 2, "disagree": 0}, "on_each_pair's_order": {"agree": 1, "disagree": 0}, "mean_difference": 0.04, "mean_absolute_difference_as_percent_of_the_mean_size": 3.9, "mean_absolute_difference_in_changes_between_members_as_percent_of_their_mean_size": 1.9}, "rev-vdW-DF2 against r²SCAN+rVV10": {"on_each_member's_sign": {"agree": 2, "disagree": 0}, "on_each_pair's_order": {"agree": 1, "disagree": 0}, "mean_difference": 0.22, "mean_absolute_difference_as_percent_of_the_mean_size": 21.4, "mean_absolute_difference_in_changes_between_members_as_percent_of_their_mean_size": 3.8}, "ωB97M-V against r²SCAN+rVV10": {"on_each_member's_sign": {"agree": 2, "disagree": 0}, "on_each_pair's_order": {"agree": 1, "disagree": 0}, "mean_difference": 0.07, "mean_absolute_difference_as_percent_of_the_mean_size": 6.8, "mean_absolute_difference_in_changes_between_members_as_percent_of_their_mean_size": 13.2}, "RPBE against r²SCAN+rVV10": {"on_each_member's_sign": {"agree": 1, "disagree": 1}, "on_each_pair's_order": {"agree": 1, "disagree": 0}, "mean_difference": 1.12, "mean_absolute_difference_as_percent_of_the_mean_size": 109.2, "mean_absolute_difference_in_changes_between_members_as_percent_of_their_mean_size": 14.2}}}, {"quantity": "the reaction energy, in eV", "methods_and_checks": ["A model of a step in thermal atomic layer etching. Materials and reagents are varied systematically, so this pair needn't be a known or workable etch. A star marks what is bound to the surface. Each gas is the one written molecule, though some would condense or form dimers, as those of Al and Ga do strongly. Plane-wave PAW DFT on slabs in the DFT code, with no zero-point terms. A learned potential proposed the structures, r²SCAN+rVV10 converged them, and any other method is a single point on those. This sort missed our check against the temperatures at which chlorosilanes begin to exchange Cl for F on fluoride powders, which tests only an order. Over 14 cases, the path's highest point over the free reagent in r²SCAN+rVV10 put 16 of 22 like pairs (73%) in the measured order, where the mark was 75% and chance gives 50%. No other reagent or sort of surface was tested. Si(CH₃)₄, which doesn't react, lay above SiCl₄ on 5 of the 5 fluorides that have both values, where the mark was 5 of 6. No single step's measured barrier was found. RPBE has no dispersion term, so can put a state that dispersion binds, as it does a large adsorbed molecule, far too high. The methods' agreement is therefore also counted without it. A search with twice the effort and another seed led DFT to a highest saddle or a product over 0.1 eV lower in 8 of 28 repeated cases (by up to 1.19 eV), and to another sort of outcome in 3. On bare oxides alone, it found a lower one in 4 of 7. "], "members": [{"member": "Al", "note": "F* + Al(CH₃)₃ → CH₃* + AlF(CH₃)₂. The surfaces before and after are each in the lowest form that was found with the ligand on that atom, and not the path's own. Any moves count from a rebuilt surface, 0.21 eV below the prepared one in r²SCAN+rVV10, in which the Al atom has 4 F and 2 O as neighbours. An O and an F have also traded sites about 5 Å from that atom, which gives 0.05 eV of that gain. Its own record lists a doubt.", "r²SCAN+rVV10": -0.03, "rev-vdW-DF2": -0.1, "RPBE": 0.08, "HSE06-D3(BJ)": -0.09, "ωB97M-V": -0.09}, {"member": "B", "note": "F* + B(CH₃)₃ → CH₃* + BF(CH₃)₂. The surfaces before and after are each in the lowest form that was found with the ligand on that atom, and not the path's own. Any moves count from a rebuilt surface, 0.21 eV below the prepared one in r²SCAN+rVV10, in which the Al atom has 4 F and 2 O as neighbours. An O and an F have also traded sites about 5 Å from that atom, which gives 0.05 eV of that gain. Its own record lists a doubt.", "r²SCAN+rVV10": 0.49, "rev-vdW-DF2": 0.43, "RPBE": 0.56, "HSE06-D3(BJ)": 0.4, "ωB97M-V": 0.42}, {"member": "Ga", "note": "F* + Ga(CH₃)₃ → CH₃* + GaF(CH₃)₂. The surfaces before and after are each in the lowest form that was found with the ligand on that atom, and not the path's own. Any moves count from a rebuilt surface, 0.21 eV below the prepared one in r²SCAN+rVV10, in which the Al atom has 4 F and 2 O as neighbours. An O and an F have also traded sites about 5 Å from that atom, which gives 0.05 eV of that gain. Its own record lists a doubt.", "r²SCAN+rVV10": 0.73, "rev-vdW-DF2": 0.64, "RPBE": 0.78, "HSE06-D3(BJ)": 0.67, "ωB97M-V": 0.7}, {"member": "In", "note": "F* + In(CH₃)₃ → CH₃* + InF(CH₃)₂. The surfaces before and after are each in the lowest form that was found with the ligand on that atom, and not the path's own. Any moves count from a rebuilt surface, 0.21 eV below the prepared one in r²SCAN+rVV10, in which the Al atom has 4 F and 2 O as neighbours. An O and an F have also traded sites about 5 Å from that atom, which gives 0.05 eV of that gain. Its own record lists a doubt.", "r²SCAN+rVV10": 0.76, "rev-vdW-DF2": 0.67, "RPBE": 0.81, "HSE06-D3(BJ)": 0.74, "ωB97M-V": 0.77}], "agreement": {"margin": 0.03, "all methods but RPBE": {"on_each_member's_sign": {"agree": 3, "disagree": 0, "too_close_to_tell": 1}, "on_each_pair's_order": {"agree": 5, "disagree": 0, "too_close_to_tell": 1}}, "all methods": {"on_each_member's_sign": {"agree": 3, "disagree": 1}, "on_each_pair's_order": {"agree": 5, "disagree": 0, "too_close_to_tell": 1}}, "rev-vdW-DF2 against r²SCAN+rVV10": {"on_each_member's_sign": {"agree": 3, "disagree": 0, "too_close_to_tell": 1}, "on_each_pair's_order": {"agree": 5, "disagree": 0, "too_close_to_tell": 1}, "mean_difference": -0.0775, "mean_absolute_difference_as_percent_of_the_mean_size": 15.4, "mean_absolute_difference_in_changes_between_members_as_percent_of_their_mean_size": 4.2}, "HSE06-D3(BJ) against r²SCAN+rVV10": {"on_each_member's_sign": {"agree": 3, "disagree": 0, "too_close_to_tell": 1}, "on_each_pair's_order": {"agree": 5, "disagree": 0, "too_close_to_tell": 1}, "mean_difference": -0.0575, "mean_absolute_difference_as_percent_of_the_mean_size": 11.4, "mean_absolute_difference_in_changes_between_members_as_percent_of_their_mean_size": 8.0}, "ωB97M-V against r²SCAN+rVV10": {"on_each_member's_sign": {"agree": 3, "disagree": 0, "too_close_to_tell": 1}, "on_each_pair's_order": {"agree": 5, "disagree": 0, "too_close_to_tell": 1}, "mean_difference": -0.0375, "mean_absolute_difference_as_percent_of_the_mean_size": 8.5, "mean_absolute_difference_in_changes_between_members_as_percent_of_their_mean_size": 10.3}, "RPBE against r²SCAN+rVV10": {"on_each_member's_sign": {"agree": 3, "disagree": 0, "too_close_to_tell": 1}, "on_each_pair's_order": {"agree": 5, "disagree": 0, "too_close_to_tell": 1}, "mean_difference": 0.07, "mean_absolute_difference_as_percent_of_the_mean_size": 13.9, "mean_absolute_difference_in_changes_between_members_as_percent_of_their_mean_size": 7.7}}}]}